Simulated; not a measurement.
{"formula": "Mg2Sn", "space_group": "Fm-3m", "property": "point defect", "of": {"defect": "interstitial Mg"}, "method": {"name": "HSE06 supercell at one k-point, with the atoms held where r²SCAN left them after a search in PBEsol, and corrected for its size", "program": "VASP 6.6.1, with our DFT code for the band gap and the permittivities, and pydefect 0.10.1 for the correction"}, "notes": ["Charges from +2 to 0 were calculated, in a supercell of 48 atoms whose images lie 11.7 Å apart. There, at one mean-value k-point, away from Γ, VASP relaxed four defect structures with PBEsol, and then, with r²SCAN, the best at each charge that the defect held. A relaxation stops, often at its first step in the second functional, once it is predicted to gain under 4 meV more in the first or 8 meV in the second, and that gain is counted. One that runs out of steps may have up to 50 meV left. The size correction (after Kumagai and Oba) uses a static permittivity of 22.", "Only the nearest neighbours are listed, so longer bonds may be left out.", "A shallow level's depth isn't the hybrid's own, since the model takes its mass and permittivity from the study in r²SCAN.", "The values leave out spin–orbit coupling.", "The remaining notes are on the crystal's structure and ground state.", "With spin–orbit coupling a gap in r²SCAN is usually too narrow, so it needn't be nearer the real one than the gap without."], "caution": "Some of these results are doubtful; see the notes after them.", "values": {"host_band_gap_eV": 0.2, "stable_charges": [2, 1, 0], "further_charges_may_be_stable": true, "transition_levels": [{"charges": "+2/+1", "above_valence_band_eV": 0.17, "below_conduction_band_eV": 0.03, "kind": "shallow donor"}, {"charges": "+1/0", "above_valence_band_eV": 0.2, "below_conduction_band_eV": 0.0, "kind": "shallow donor"}]}, "structure": {"cell": {"a": 6.76}, "sites": [["Mg", "8c", 0.25, 0.25, 0.25], ["Sn", "4a", 0, 0, 0]], "relaxed_in": "r²SCAN", "starting_structure": "a measured one from the Crystallography Open Database"}, "ground_state": {"method": "r²SCAN", "program": "our DFT code", "energy_above_hull_meV_per_atom": 0, "magnetic_order": "none"}, "notes_on_the_results": {"notes": ["VASP then ran HSE06 on two of the defect's structures and on the perfect cell, with the atoms held. Those are the states that were stable in r²SCAN or might become so, and the hybrid hasn't tested any other charge. The valence-band top is the perfect cell's highest level, moved by r²SCAN's step from its k-point to the true top, and the gap of 0.2 eV is HSE06's by our DFT code.", "As the Fermi level rises through the gap, the defect's charge goes from +2 to +1, then 0. (+2/+1) is shallow: no deeper state of its electron was found, and a hydrogen-like model with a calculated band mass of 0.24 free-electron masses binds it by roughly 0.027 eV. (+1/0) is shallow: no deeper state of its electron was found, and a hydrogen-like model with a calculated band mass of 0.24 free-electron masses binds it by under 0.01 eV. No negative state was found to be stable in the gap.", "Counting from the valence-band top, the study from r²SCAN's energies, in the same gap, has (+2/+1) shallow, about 0.027 eV from the conduction-band bottom by a hydrogen-like model; (+1/0) shallow, under 0.01 eV from the conduction-band bottom by a hydrogen-like model.", "At a charge of +2, it has 8 Mg at 3.05 Å and 6 Sn at 3.28 to 3.33 Å.", "In HSE06 some of the charge is in a band at a charge of +1, so that state is left out.", "No run was made at a negative charge, since the search stops where PBEsol shows no level of the defect's own for more electrons, so such a state isn't ruled out.", "These further numbers aren't settled. A state at a charge of +1 isn't counted, since some of the charge is in a band. If it is counted, then by HSE06's own states, at +2 and +1, (+2/+1) lies 0.01 eV above the valence-band top. The energy of so spread an electron depends on the cell. At its one k-point, the perfect crystal's lowest empty level lies 0.21 eV above the conduction-band bottom, and the electron gains up to 0.11 eV by exchange with itself.", "The remaining notes are on the crystal's structure and ground state.", "In r²SCAN, a gap as narrow as this crystal's is often half the real one, or less."], "on_the_method": {"known_error": "This sort of defect wasn't checked systematically, but donors' levels deeper than 0.1 eV were 0.3 eV from measured ones on average, and anion vacancies' 0.5 eV."}}, "run_times": {"this_property": ["Our DFT code, r²SCAN single point (3 atoms, 5×5×5 k-mesh): 3 s on 4 vCPUs (Intel Xeon 6975P-C).", "Our DFT code, HSE06 single point with band energies (3 atoms, 6×6×6 k-mesh, bands at 2 k-points): 15 s on 16 vCPUs (Intel Xeon).", "Our DFT code, r²SCAN single point with band energies (3 atoms, 6×6×6 k-mesh, bands at 4 k-points): 3 s on 4 vCPUs (AMD EPYC).", "Our DFT code, r²SCAN DFPT Γ-point phonons, permittivity and Born charges with their ground state (3 atoms, 6×6×6 k-mesh, 9×9×9 k-mesh for the density and further k-points of its own for the field's response): 38 s on 4 vCPUs (AMD EPYC).", "pydefect, finite-size charge corrections, 6 runs: 1 to 3 s each on 4 vCPUs (AMD EPYC), summing to 13 s.", "Its runs, timed or not, include those on the perfect crystal, and the semilocal search for the defect's structures."]}}